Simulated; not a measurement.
{"formula": "Sr2CaRh4Sn3", "space_group": "P-4m2", "property": "plasma frequency and Fermi velocity", "method": {"name": "r²SCAN", "program": "The DFT code and BoltzTraP2 26.3.1", "known_error": "In our tests on 28 metals, its plasma frequencies missed the measured ones by 13% in the median and were mostly too high, most of all in the magnets Fe and FeSn, at 1.7 and 2.6 times the measured."}, "notes": ["BoltzTraP2 interpolated the bands from 105 irreducible k-points. The sums over the Fermi surface are at 300 K, without spin–orbit coupling. The plasma frequency is Drude's, unscreened. All electrons are taken to have one mean free path λ, which isn't calculated. Correlations that make electrons heavier are left out."], "values": {"plasma_frequency_eV": 2.93, "rms_fermi_velocity_1e5_m_per_s": 4.02, "resistivity_times_mean_free_path_1e-16_ohm_m2": 23.7, "lowest_plasma_frequency_eV": 2.75, "highest_plasma_frequency_eV": 3.01, "resistivity_times_mean_free_path_along_best_axis_1e-16_ohm_m2": 21.8, "resistivity_times_mean_free_path_along_worst_axis_1e-16_ohm_m2": 28.9}, "structure": {"cell": {"a": 4.49, "c": 11.271}, "sites": [["Sr", "2g", 0, 0.5, 0.2622], ["Ca", "1a", 0, 0, 0], ["Rh", "1c", 0.5, 0.5, 0.5], ["Rh", "1d", 0, 0, 0.5], ["Rh", "2g", 0, 0.5, 0.8563], ["Sn", "1b", 0.5, 0.5, 0], ["Sn", "2g", 0, 0.5, 0.6213]], "relaxed_in": "r²SCAN", "starting_structure": "a calculated one from the Alexandria database"}, "ground_state": {"method": "r²SCAN", "program": "dft", "energy_above_hull_meV_per_atom": 22, "magnetic_order": "none"}, "notes_on_the_results": {"notes": ["The plasma frequency is 3.01 eV in the ab plane and 2.75 along c, with a root mean square of 2.93. On their own k-mesh, these sums have 0.46 states per eV and atom at the Fermi level.", "The resistivity times λ is 21.8 × 10⁻¹⁶ Ω m² in the ab plane and 28.9 along c, with a harmonic mean of 23.7."]}, "run_times": {"this_property": ["r²SCAN single point with band energies (10 atoms, 196 k-points, bands at 45 k-points): 35 s on 4 vCPUs (AMD EPYC).", "r²SCAN single point with band energies, 2 runs (10 atoms, 196 k-points): 15 s (bands at 105 k-points) and 45 s (bands at 320 k-points) on 16 vCPUs (AMD EPYC).", "BoltzTraP2, band interpolation and Boltzmann transport, 2 runs (10 atoms, 10 bands): 3 s (105 irreducible k-points) and 4 s (45 irreducible k-points) on 4 vCPUs (AMD EPYC).", "Together these used 19 vCPU-minutes."]}}